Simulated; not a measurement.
{"formula": "TaSe", "space_group": "R-3m", "property": "orbital make-up of the electronic states", "method": {"name": "r²SCAN+rVV10, with Löwdin's projections of the states", "program": "our DFT code", "known_error": "In our tests on 61 crystals, our DFT code and VASP agreed within 0.05 eV on a centre and 1 point on a share nine times in ten, but another choice of orbitals often changes a share by 10 to 60% of itself, and typically moves a centre by 0.1 eV, or by 0.3 for an early metal's d and 0.7 for a metal's p."}, "notes": ["Our DFT code projects the states on free atoms' orbitals, made orthogonal by Löwdin's method, and our own script averages over energy, so counts and shares are approximate.", "A shell's centre is the mean energy of the middle 80% of its filled states, over all its element's atoms, and its marks are the means around their 10% and 90% points. Its count includes its share of the bonds, so a formally empty shell has one too.", "Energies are from the Fermi level, and states are counted down to −17 eV. A shell may have gaps between its marks, so its centre is a mean and needn't be a level. Weight in a distant band can pull a mark far out, and the centre too.", "Densities of states are of both spins, and are converged to about 5%, except beside narrow peaks and in dips. Those at the Fermi level are averaged over about 0.1 eV, so beside a steep edge they take in its tail.", "The rest of the states lies in shells that aren't named, such as most elements' outer s, or in no orbital, as between the atoms. Most metals' empty p shells aren't projected on, so their neighbours' counts and shares take in part of that weight.", "These states are calculated without spin–orbit coupling, which would split Se 4p and Ta 5d."], "structure": {"cell": {"a": 3.324, "c": 26.359}, "sites": [["Ta", "6c", 0, 0, 0.1257], ["Se", "6c", 0, 0, 0.3938]], "relaxed_in": "r²SCAN+rVV10", "starting_structure": "a calculated one from the Alexandria database"}, "values": {"filled_shells": {"Ta 5d": {"electrons_per_atom": 3.9, "centre_eV": -2.92, "lower_mark_eV": -6.7, "upper_mark_eV": -1.4}, "Se 4p": {"electrons_per_atom": 4.3, "centre_eV": -3.75, "lower_mark_eV": -6.0, "upper_mark_eV": -1.5}}, "states_at_the_fermi_level_per_eV_per_atom": 0.34, "mean_states_per_eV_per_atom_in_ranges_from_the_fermi_level": {"−1.5 to 0 eV": 0.33, "−0.3 to 0 eV": 0.14, "0 to 0.3 eV": 0.46, "0 to 1.5 eV": 0.58}, "shares_at_the_fermi_level_percent": {"Ta 5d": 83, "Se 4p": 14, "the rest": 3}, "states_at_the_fermi_level_per_eV_per_atom_of_its_element": {"Ta 5d": 0.56, "Se 4p": 0.095}}, "ground_state": {"method": "r²SCAN+rVV10", "program": "our DFT code", "energy_above_hull_meV_per_atom": 62, "magnetic_order": "none"}, "notes_on_the_results": {"notes": ["Within 1.5 eV of the Fermi level the density of states, per eV and atom and averaged over about 0.1 eV, is highest (0.95) at +1.35 eV. Within 1.5 eV of the Fermi level it is lowest (0.089) at −0.25 eV."]}, "run_times": {"this_property": ["Our DFT code, r²SCAN+rVV10 single point with density of states (4 atoms, 12×12×12 k-mesh, 23×23×23 k-mesh for the density of states): 15 s on 16 vCPUs (AMD EPYC)."]}}